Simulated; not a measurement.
{"series": "Guests put into the same voids of amorphous Ta₃₉Al₁₄N₄₇, in which only the guest changes", "guest": "Ti", "host": "amorphous Ta₃₉Al₁₄N₄₇", "what": "One extra Ti atom, put in turn into each cell's roomiest void and the roomiest that lies 4.5 Å or more from that, and the lowest way that was found out of the place in which it comes to rest. That can be the site of a host atom, which it has pushed away. These are single hops, often uphill or with neighbours moving too, and not a path across the film.", "method": "Plane-wave PAW DFT in our DFT code, in neutral cells at the host's own lattice, with a Gaussian smearing of 0.1 eV and no vibrational terms. r²SCAN relaxed the atoms to about 0.025 eV/Å, and ran climbing-image elastic bands to 0.06, at the one k-point (¼, ¼, ¼) and without the program's default test that a top has only one unstable direction. Its energies are single points with a search for lower electronic states, on a shifted 2×2×2 mesh, with a smooth cutoff centred on 510 eV, and are extrapolated to no smearing. PBEsol and RPBE have the same structures, scaled to the host's volume in that functional, with no relaxation or search of their own, so a very low barrier can come out negative. They start from r²SCAN's state, or for a foreign guest from V to Ni afresh, with a moment on it.", "search": "The learned potential PET-MAD-S 1.6 let the guest fall, up to six times, to any lower state that it found within 2 Å or behind a barrier under 0.3 eV. It then pulled it in up to 16 directions until it rested in a well 2 Å or more away, and relaxed up to six of those paths. r²SCAN ran up to four of the lowest. From r²SCAN's start, another learned potential then made bands to up to 32 points around the guest, and r²SCAN ran up to three of the lowest. Where r²SCAN met a lower start, both searches proposed again from there, for up to six rounds in all. r²SCAN's lowest band from the last start that moves the guest 1.8 Å or more is given, with any that ends in a well preferred.", "definitions": "The solution energy is the cell's with the guest, less the host's and that of an atom of the guest's element. Where the host relaxed to a lower state once the guest was taken out, that state is the reference (host_settled_by_eV). The barrier is the path's top over its start, and the top over the element is the sum of those two. Any settling of the glass along the path counts in its top and end. An element's reference is its crystal, relaxed in each functional: hexagonal close-packed Ti. A rate is (kT/h) exp(−barrier/kT), with that prefactor assumed, for a guest that is already at the start. It ignores the hop back, and so is no rate of diffusion. Neighbours lie within 0.45 Å of the sum of the two covalent radii. Charges and volumes are Bader's, and are null where the program warned of unstable basins at or beside the guest, and for Be, whose charges proved erratic. Moments are Hirshfeld's, and in a host that is otherwise no magnet a small one on the cell alone may be an artefact. atoms_near lists those within 3.6 Å of the guest, by their x, y and z from it in Å. band is at the one k-point, and gives each image's distance of the guest from its start in Å, and its energy in eV. Of the other bands, an unfinished one was usually stopped as too high, so its top is no saddle, and one to no well ends under 0.05 eV below its top. band's_warnings are the program's own codes. estimated_change_at_a_relaxed_volume_eV comes from the pressures and the bulk modulus, and isn't included in any value.", "lab_check": "This missed its check. It rests on three loose measurements of Cu's activation energy, with a mark of 25% on average. The last probably includes the energy of solution, and our mean top over the element is 58% under it. We found no value that we could use for amorphous Ta–N, Ta–Si–N, Ti–Si–N, W–N or a carbide. In 32 scored cases in metallic glasses the same barrier was on average 53% off, and too low in all. So these single hops' barriers and rates shouldn't be taken for those of long-range diffusion. No solution energy was checked.", "known_errors": "Sites differ, so in nitrides and carbides a case's mean solution energy has a standard error of about 0.24 eV (34% of its typical size), and its mean barrier one of 0.23 eV (18%). In other hosts those are 0.16 eV (26%) and 0.18 eV (16%). A missed path leaves a barrier too high, and a missed site leaves a solution energy too high and usually its barrier too low. A settling of the glass that no run exposed counts as binding, and leaves a solution energy too low. The later rounds of the search lowered the first round's top by over 0.1 eV in 161 of 791 voids. In 5% of hops the motion across the top is chiefly the host's, so the barrier of the guest's own step may differ. In 15 cases, a search twice as hard from another seed moved 90 solution energies by a mean of 0.24 eV (31% of their mean size): 22 down and 14 up by over 0.1 eV, and at worst by 2.0. It moved 88 barriers by a mean of 0.29 eV (22% of their mean size): 22 down and 24 up by over 0.1 eV, and at worst by 2.5. It moved those 15 cases' mean barriers by a mean of 0.16 eV (12% of their mean size). Going from the one k-point to the mesh moved 1309 barriers of voids and vacancies by a mean of 0.05 eV (5% of their mean size), and a 3×3×3 mesh then moved 16 voids' barriers by a mean of 0.02 eV (1% of their mean size). VASP's r²SCAN, on the same structures, differed from 23 barriers by a mean of 0.005 eV (0.5% of their mean size). The test of a top's order left 13 voids' barriers unchanged, 12 of them in metallic glasses. Three more, in trial cells of nitrides, gave no comparison, as the repeat found a lower start. No larger cell was tried.", "the_host": {"cells": "3 periodic cells with no surface, chosen from four or five for a low energy and no strong Bragg peak, though so small a cell can be partly ordered or demixed. Learned potentials quenched them from the melt (NEP89, under 1 GPa, at about 500 and 600 K/ps; PET-MAD-S 1.6 at about 200 K/ps), with springs to keep hot anions from pairing. The learned PET-MAD-S 1.6 annealed each briefly and kept whichever of 430 or more local disturbances, swaps of unlike atoms among them, lowered it, and r²SCAN relaxed it to about zero stress. Such a glass can still settle further, and a deposited film can be more porous, less pure or crystalline.", "atoms_in_a_cell": {"Al": 16, "N": 52, "Ta": 44}, "in_r²SCAN_without_spin": {"density_g_cm3": 11.05, "one_cell's_rough_bulk_modulus_GPa": 220, "states_at_the_Fermi_level_per_eV_and_atom": 0.23}}, "over_the_voids": {"solution_energy_eV": {"count": 6, "mean": {"PBEsol": -0.43, "RPBE": 0.1}, "r²SCAN's_standard_error": 0.22, "methods'_agreement_beyond_0.05_eV": {"on_each_member's_sign": {"agree": 3, "disagree": 2, "too_close_to_tell": 1}, "on_each_pair's_order": {"agree": 14, "disagree": 1}}}, "barrier_eV": {"count": 6, "mean": {"r²SCAN": 1.53, "PBEsol": 1.67, "RPBE": 1.31}, "r²SCAN's_range": [0.63], "r²SCAN's_standard_error": 0.27, "methods'_agreement_beyond_0.05_eV": {"on_each_member's_sign": {"agree": 6, "disagree": 0}, "on_each_pair's_order": {"agree": 14, "disagree": 1}}}, "top_over_the_element_eV": {"count": 6, "mean": {"r²SCAN": 1.48, "PBEsol": 1.24, "RPBE": 1.42}, "r²SCAN's_range": [0.82], "r²SCAN's_standard_error": 0.35, "methods'_agreement_beyond_0.05_eV": {"on_each_member's_sign": {"agree": 6, "disagree": 0}, "on_each_pair's_order": {"agree": 13, "disagree": 0, "too_close_to_tell": 2}}}}, "voids": [{"cell": 1, "solution_energy_eV": {"PBEsol": -0.02, "RPBE": 0.45}, "barrier_eV": {"PBEsol": 2.86, "RPBE": 2.09}, "top_over_the_element_eV": {"PBEsol": 2.84, "RPBE": 2.54}, "end_over_start_eV": {"PBEsol": 2.45, "RPBE": 1.66}, "log10_of_the_hop's_rate_per_s": {"100 °C": {"r²SCAN": -20.6, "PBEsol": -25.7, "RPBE": -15.3, "spread": 10.4}, "400 °C": {"r²SCAN": -5.4, "PBEsol": -8.2, "RPBE": -2.5, "spread": 5.7}}, "in_r²SCAN": {"start's_distance_from_the_void_Å": 1.8, "at_the_start": {"neighbours": {"Al": {"count": 1, "shortest_Å": 3.06, "mean_Å": 3.06}, "N": {"count": 4, "shortest_Å": 1.99, "mean_Å": 2.06}, "Ta": {"count": 7, "shortest_Å": 2.56, "mean_Å": 2.99}}, "charge_e": 1.57, "volume_Å³": 9.4, "moment_μB": 0.0, "atoms_near": "N -1.39 1.20 -0.75; N 1.22 1.62 0.18; N 0.77 -1.22 -1.52; N 0.15 -1.95 0.86; Ta 0.40 -0.62 2.45; Ta 2.21 -1.79 0.03; Ta -0.20 2.84 -0.49; Ta -0.57 -2.72 -0.94; Al 2.44 1.35 -1.26; Ta -3.06 0.35 -0.11; Ta -1.93 -2.08 1.62; N 3.27 -0.03 -0.36; Ta 2.87 0.61 1.59; N 1.30 1.08 2.94; Al -2.05 1.36 -2.55"}, "host_atoms_displaced_over_1_Å_at_the_start": {"Ta": 1}, "rise_in_the_cell's_pressure_on_insertion_GPa": 1.72, "estimated_change_at_a_relaxed_volume_eV": {"solution_energy": -0.05, "barrier": -0.26}, "at_the_top": {"neighbours": {"N": {"count": 3, "shortest_Å": 1.87, "mean_Å": 2.05}, "Ta": {"count": 8, "shortest_Å": 2.65, "mean_Å": 2.92}}, "charge_e": 1.29, "volume_Å³": 10.0, "moment_μB": 0.0, "atoms_near": "N 0.73 -0.81 1.52; N 0.98 -0.04 -1.60; N 1.55 1.63 0.86; Ta -0.09 -2.56 0.66; Ta -0.80 1.08 -2.33; Ta -0.98 -0.08 2.60; Ta -0.13 2.79 0.40; Ta 2.56 -1.27 -0.28; Ta -2.60 1.19 0.43; Ta 2.35 1.53 -1.08; N 0.58 2.55 -1.61; N -1.67 -0.71 -2.50; N -2.26 2.17 -1.49; N -1.46 -2.11 2.40"}, "moving_most_across_the_top": "the guest", "at_the_end": {"neighbours": {"N": {"count": 3, "shortest_Å": 1.88, "mean_Å": 1.95}, "Ta": {"count": 10, "shortest_Å": 2.59, "mean_Å": 3.01}}, "charge_e": 1.36, "volume_Å³": 9.0, "moment_μB": 0.0}, "jump_Å": 3.44, "neighbours_left_behind": 8, "other_atoms_that_moved_over_1_Å": [], "band": [[0.0, 0.0], [0.1, 0.21], [0.6, 0.7], [1.1, 0.25], [1.5, 0.57], [1.6, 0.83], [1.7, 0.91], [2.1, 1.48], [2.7, 2.51], [3.2, 2.24], [3.4, 2.08]], "other_bands'_tops_eV": ["2.51", "3.03 (unfinished)", "5.48 (unfinished)"], "moved_with_spin": false, "rise_in_the_cell's_pressure_from_start_to_top_GPa": 2.43}}, {"cell": 1, "barrier_eV": {"PBEsol": 1.65, "RPBE": 1.45}, "end_over_start_eV": {"PBEsol": 0.41, "RPBE": 0.01}, "log10_of_the_hop's_rate_per_s": {"100 °C": {"r²SCAN": -11.8, "PBEsol": -9.4, "RPBE": -6.7, "spread": 5.1}, "400 °C": {"r²SCAN": -0.5, "PBEsol": 0.8, "RPBE": 2.3, "spread": 2.8}}, "in_r²SCAN": {"start's_distance_from_the_void_Å": 1.8, "at_the_start": {"neighbours": {"Al": {"count": 5, "shortest_Å": 2.61, "mean_Å": 2.76}, "N": {"count": 6, "shortest_Å": 2.01, "mean_Å": 2.18}, "Ta": {"count": 2, "shortest_Å": 2.78, "mean_Å": 2.89}}, "charge_e": 1.69, "volume_Å³": 8.6, "moment_μB": 0.0}, "host_atoms_displaced_over_1_Å_at_the_start": {"Al": 1}, "rise_in_the_cell's_pressure_on_insertion_GPa": 1.94, "estimated_change_at_a_relaxed_volume_eV": {"solution_energy": -0.06, "barrier": -0.13}, "at_the_top": {"neighbours": {"Al": {"count": 4, "shortest_Å": 2.72, "mean_Å": 2.98}, "N": {"count": 3, "shortest_Å": 1.92, "mean_Å": 1.99}, "Ta": {"count": 3, "shortest_Å": 2.51, "mean_Å": 2.93}}, "charge_e": null, "moment_μB": 0.0}, "moving_most_across_the_top": "the guest", "at_the_end": {"neighbours": {"Al": {"count": 3, "shortest_Å": 2.5, "mean_Å": 2.66}, "N": {"count": 4, "shortest_Å": 1.94, "mean_Å": 2.1}, "Ta": {"count": 7, "shortest_Å": 2.95, "mean_Å": 3.13}}, "charge_e": 1.57, "volume_Å³": 9.1, "moment_μB": 0.0}, "jump_Å": 2.59, "neighbours_left_behind": 7, "other_atoms_that_moved_over_1_Å": ["Al 2.0", "N 1.1"], "band": [[0.0, 0.0], [0.0, 0.36], [0.1, 1.01], [0.3, 1.18], [0.3, 1.29], [0.6, 1.36], [0.9, 1.96], [1.5, 1.67], [1.9, 1.61], [2.4, 0.9], [2.6, 0.46]], "other_bands'_tops_eV": ["2.13", "2.13", "2.13", "2.13 (unfinished)", "2.13 (unfinished)"], "moved_with_spin": false, "rise_in_the_cell's_pressure_from_start_to_top_GPa": 1.38}}, {"cell": 2, "solution_energy_eV": {"PBEsol": -1.23, "RPBE": -0.68}, "barrier_eV": {"r²SCAN": 1.59, "PBEsol": 1.47, "RPBE": 1.37}, "top_over_the_element_eV": {"r²SCAN": 0.82, "PBEsol": 0.24, "RPBE": 0.69}, "end_over_start_eV": {"r²SCAN": 1.12, "PBEsol": 1.16, "RPBE": 0.98}, "log10_of_the_hop's_rate_per_s": {"100 °C": {"r²SCAN": -8.5, "PBEsol": -7.0, "RPBE": -5.7, "spread": 2.8}, "400 °C": {"r²SCAN": 1.3, "PBEsol": 2.1, "RPBE": 2.9, "spread": 1.6}}, "in_r²SCAN": {"start's_distance_from_the_void_Å": 0.7, "at_the_start": {"neighbours": {"Al": {"count": 2, "shortest_Å": 3.02, "mean_Å": 3.05}, "N": {"count": 5, "shortest_Å": 2.07, "mean_Å": 2.22}, "Ta": {"count": 8, "shortest_Å": 2.51, "mean_Å": 3.15}}, "charge_e": 1.53, "volume_Å³": 9.3, "moment_μB": 0.0}, "host_atoms_displaced_over_1_Å_at_the_start": {}, "rise_in_the_cell's_pressure_on_insertion_GPa": 0.78, "estimated_change_at_a_relaxed_volume_eV": {"solution_energy": 0.0, "barrier": 0.0}, "at_the_top": {"neighbours": {"Al": {"count": 2, "shortest_Å": 2.66, "mean_Å": 2.7}, "N": {"count": 5, "shortest_Å": 2.02, "mean_Å": 2.1}, "Ta": {"count": 7, "shortest_Å": 2.7, "mean_Å": 3.26}}, "charge_e": null, "moment_μB": 0.0}, "moving_most_across_the_top": "the guest", "at_the_end": {"neighbours": {"Al": {"count": 2, "shortest_Å": 2.67, "mean_Å": 2.7}, "N": {"count": 5, "shortest_Å": 2.03, "mean_Å": 2.07}, "Ta": {"count": 7, "shortest_Å": 2.81, "mean_Å": 3.15}}, "charge_e": null, "moment_μB": 0.0}, "jump_Å": 2.42, "neighbours_left_behind": 8, "other_atoms_that_moved_over_1_Å": ["Al 2.0", "Al 1.4", "Al 1.1"], "band": [[0.0, 0.0], [0.0, 0.18], [0.0, 0.06], [0.6, 0.44], [1.1, 0.33], [1.0, 0.36], [1.0, 0.75], [1.2, 1.09], [1.7, 1.58], [2.1, 1.37], [2.4, 1.18]], "other_bands'_tops_eV": ["1.66", "1.67", "4.00 (unfinished)", "4.27 (unfinished)"], "moved_with_spin": false, "rise_in_the_cell's_pressure_from_start_to_top_GPa": -0.1}}, {"cell": 2, "solution_energy_eV": {"PBEsol": -0.23, "RPBE": 0.55}, "barrier_eV": {"r²SCAN": 0.63, "PBEsol": 0.95, "RPBE": 0.43}, "top_over_the_element_eV": {"r²SCAN": 0.93, "PBEsol": 0.71, "RPBE": 0.98}, "end_over_start_eV": {"r²SCAN": -1.34, "PBEsol": -1.08, "RPBE": -1.41}, "log10_of_the_hop's_rate_per_s": {"100 °C": {"r²SCAN": 4.4, "PBEsol": 0.1, "RPBE": 7.0, "spread": 6.9}, "400 °C": {"r²SCAN": 8.5, "PBEsol": 6.0, "RPBE": 9.9, "spread": 3.9}}, "in_r²SCAN": {"start's_distance_from_the_void_Å": 0.6, "at_the_start": {"neighbours": {"Al": {"count": 3, "shortest_Å": 2.72, "mean_Å": 2.91}, "N": {"count": 6, "shortest_Å": 2.05, "mean_Å": 2.26}, "Ta": {"count": 5, "shortest_Å": 2.66, "mean_Å": 3.01}}, "charge_e": null, "moment_μB": 0.0}, "host_atoms_displaced_over_1_Å_at_the_start": {}, "rise_in_the_cell's_pressure_on_insertion_GPa": 0.02, "estimated_change_at_a_relaxed_volume_eV": {"solution_energy": 0.0, "barrier": -0.02}, "at_the_top": {"neighbours": {"Al": {"count": 1, "shortest_Å": 2.76, "mean_Å": 2.76}, "N": {"count": 5, "shortest_Å": 1.96, "mean_Å": 2.14}, "Ta": {"count": 8, "shortest_Å": 2.55, "mean_Å": 3.19}}, "charge_e": 1.7, "volume_Å³": 8.7, "moment_μB": 0.0}, "moving_most_across_the_top": "the guest", "at_the_end": {"neighbours": {"Al": {"count": 1, "shortest_Å": 2.75, "mean_Å": 2.75}, "N": {"count": 5, "shortest_Å": 1.87, "mean_Å": 2.04}, "Ta": {"count": 8, "shortest_Å": 2.74, "mean_Å": 3.04}}, "charge_e": 1.72, "volume_Å³": 8.0, "moment_μB": 0.0}, "jump_Å": 2.25, "neighbours_left_behind": 7, "other_atoms_that_moved_over_1_Å": [], "band": [[0.0, 0.0], [0.2, 0.22], [0.7, 0.69], [1.2], [1.5, 0.64], [1.9, 0.14], [2.1, -0.54], [2.2, -1.04], [2.2, -1.25]], "other_bands'_tops_eV": ["0.76", "0.81", "1.17 (unfinished)", "1.23 (unfinished)", "1.43 (unfinished)"], "moved_with_spin": false, "rise_in_the_cell's_pressure_from_start_to_top_GPa": 1.37}}, {"cell": 3, "doubts": ["Some of these results are doubtful; see the notes after them."], "solution_energy_eV": {"r²SCAN": -0.65, "PBEsol": -0.93, "RPBE": -0.43}, "barrier_eV": {"r²SCAN": 1.73, "PBEsol": 1.89, "RPBE": 1.65}, "top_over_the_element_eV": {"r²SCAN": 1.08, "PBEsol": 0.95, "RPBE": 1.22}, "end_over_start_eV": {"r²SCAN": 1.7, "PBEsol": 1.86, "RPBE": 1.62}, "log10_of_the_hop's_rate_per_s": {"100 °C": {"r²SCAN": -10.4, "PBEsol": -12.6, "RPBE": -9.4, "spread": 3.2}, "400 °C": {"r²SCAN": 0.2, "PBEsol": -1.0, "RPBE": 0.8, "spread": 1.8}}, "in_r²SCAN": {"start's_distance_from_the_void_Å": 0.3, "at_the_start": {"neighbours": {"Al": {"count": 1, "shortest_Å": 2.85, "mean_Å": 2.85}, "N": {"count": 4, "shortest_Å": 1.95, "mean_Å": 2.1}, "Ta": {"count": 9, "shortest_Å": 2.7, "mean_Å": 3.1}}, "charge_e": 1.48, "volume_Å³": 9.7, "moment_μB": 0.0}, "host_atoms_displaced_over_1_Å_at_the_start": {}, "rise_in_the_cell's_pressure_on_insertion_GPa": 0.99, "estimated_change_at_a_relaxed_volume_eV": {"solution_energy": -0.02, "barrier": -0.01}, "at_the_top": {"neighbours": {"Al": {"count": 1, "shortest_Å": 2.58, "mean_Å": 2.58}, "N": {"count": 4, "shortest_Å": 2.0, "mean_Å": 2.28}, "Ta": {"count": 8, "shortest_Å": 2.63, "mean_Å": 3.08}}, "charge_e": 1.35, "volume_Å³": 10.6, "moment_μB": 0.0, "atoms_near": "N -0.44 -0.30 1.93; N -0.17 1.94 -0.99; N -1.47 -0.37 -1.58; Al -1.03 -1.93 1.36; Ta 0.26 0.50 -2.57; N -0.32 -2.73 -0.13; Ta 1.63 2.27 -0.04; Ta 2.79 -0.15 -0.20; Ta 1.10 0.95 2.70; Ta -0.62 -2.29 -2.15; N 0.33 2.71 1.71; Ta 1.77 -2.77 -0.30; Ta -2.11 1.97 -1.67; Ta -3.14 -1.26 -0.88; N -2.80 -1.88 0.99"}, "moving_most_across_the_top": "the guest", "at_the_end": {"neighbours": {"Al": {"count": 1, "shortest_Å": 2.5, "mean_Å": 2.5}, "N": {"count": 4, "shortest_Å": 2.04, "mean_Å": 2.25}, "Ta": {"count": 9, "shortest_Å": 2.64, "mean_Å": 3.14}}, "charge_e": 1.34, "volume_Å³": 10.4, "moment_μB": 0.0}, "jump_Å": 2.13, "neighbours_left_behind": 6, "other_atoms_that_moved_over_1_Å": ["Al 1.0"], "band": [[0.0, 0.0], [0.1, 0.18], [0.2, 0.52], [0.1, 0.78], [0.2, 0.86], [0.6, 1.24], [1.4, 1.66], [1.9, 1.78], [2.1, 1.72]], "other_bands'_tops_eV": ["2.02", "2.72 (unfinished)", "2.77 (unfinished)", "2.89 (unfinished)", "3.08 (unfinished)"], "moved_with_spin": false, "rise_in_the_cell's_pressure_from_start_to_top_GPa": 0.22}, "notes_on_the_results": {"doubts": ["The end lies under 0.05 eV below the top, on the band or in the single points, so the guest may fall straight back."]}}, {"cell": 3, "barrier_eV": {"PBEsol": 1.19, "RPBE": 0.89}, "end_over_start_eV": {"PBEsol": 1.03}, "log10_of_the_hop's_rate_per_s": {"100 °C": {"r²SCAN": 0.6, "PBEsol": -3.1, "RPBE": 0.9, "spread": 4.0}, "400 °C": {"r²SCAN": 6.3, "PBEsol": 4.3, "RPBE": 6.5, "spread": 2.2}}, "in_r²SCAN": {"start's_distance_from_the_void_Å": 0.4, "at_the_start": {"neighbours": {"Al": {"count": 3, "shortest_Å": 2.8, "mean_Å": 2.96}, "N": {"count": 5, "shortest_Å": 2.1, "mean_Å": 2.35}, "Ta": {"count": 8, "shortest_Å": 2.62, "mean_Å": 3.15}}, "charge_e": null, "moment_μB": 0.0, "atoms_near": "N -0.06 0.89 -1.90; N 2.17 -0.20 -0.06; N 0.55 0.37 2.17; N -0.55 -1.92 1.57; Ta 1.58 -1.43 1.52; N -1.32 2.33 0.10; Al -1.89 1.41 -1.52; Al -1.86 -1.92 -1.09; Ta 2.11 0.91 -1.78; Ta 2.18 1.47 1.36; Ta -1.46 -0.40 2.59; N -2.79 -0.19 -1.36; Ta -0.03 -1.10 -2.96; Al 0.32 -3.16 -0.38; Ta 0.27 3.15 -1.27; N -3.09 0.17 1.47; Ta 2.65 -2.02 -1.10"}, "host_atoms_displaced_over_1_Å_at_the_start": {}, "rise_in_the_cell's_pressure_on_insertion_GPa": 0.36, "estimated_change_at_a_relaxed_volume_eV": {"solution_energy": 0.0, "barrier": -0.02}, "at_the_top": {"neighbours": {"Al": {"count": 3, "shortest_Å": 2.71, "mean_Å": 2.86}, "N": {"count": 3, "shortest_Å": 2.1, "mean_Å": 2.23}, "Ta": {"count": 7, "shortest_Å": 2.73, "mean_Å": 3.16}}, "charge_e": null, "moment_μB": 0.9, "cell's_moment_μB": 1.4, "moment's_size_in_each_method_μB": {"r²SCAN": 0.9, "PBEsol": 0.0, "RPBE": 0.5}}, "moving_most_across_the_top": "the guest", "at_the_end": {"neighbours": {"Al": {"count": 3, "shortest_Å": 2.73, "mean_Å": 2.92}, "N": {"count": 4, "shortest_Å": 2.13, "mean_Å": 2.23}, "Ta": {"count": 7, "shortest_Å": 2.63, "mean_Å": 3.14}}, "charge_e": null, "moment_μB": 0.0}, "jump_Å": 2.4, "neighbours_left_behind": 9, "other_atoms_that_moved_over_1_Å": ["Al 1.7", "Al 1.5"], "band": [[0.0, 0.0], [0.2, 0.42], [0.8, 0.51], [1.2, 0.57], [1.4, 0.48], [1.5, 0.41], [1.5, 0.71], [1.6, 0.83], [1.7, 0.81], [2.1], [2.4, 0.93]], "other_bands'_tops_eV": ["1.31 (unfinished)", "3.04 (unfinished)", "3.05 (unfinished)", "3.58 (unfinished)"], "moved_with_spin": false, "rise_in_the_cell's_pressure_from_start_to_top_GPa": 0.84}}], "run_times": ["a search for paths on the learned potential PET-MAD-S 1.6 (113 atoms): 2,436 s on 16 vCPUs (Intel Xeon).", "r²SCAN relaxations and elastic bands in our DFT code, for a guest in a void, 15 runs (113 atoms): 53 to 137 s each on one H100.", "searches for saddles and their ends with a learned potential, and not DFT, 7 runs (113 atoms): 85 to 209 s each on one shared H100.", "searches for lower electronic states, and single points in r²SCAN, PBEsol and RPBE, in our DFT code, 6 runs (113 atoms): 114 to 139 s each on one H100.", "a search for paths on the learned potential PET-MAD-S 1.6, 2 runs (113 atoms): 2,321 to 3,082 s each on 4 vCPUs (AMD EPYC).", "r²SCAN relaxation of an element's crystal in our DFT code (2 atoms): 12 s on 8 vCPUs (AMD EPYC).", "PBEsol relaxation of an element's crystal in our DFT code (2 atoms): 8 s on 8 vCPUs (AMD EPYC).", "RPBE relaxation of an element's crystal in our DFT code (2 atoms): 8 s on 8 vCPUs (AMD EPYC).", "searches for lower electronic states, and single points in r²SCAN, PBEsol and RPBE, in our DFT code, 3 runs (112 atoms): 40 to 44 s each on one H200."]}